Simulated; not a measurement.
{"formula": "Ti4Ta4W3", "space_group": "C2/m", "property": "magnetic ground state among collinear orders", "method": {"name": "r²SCAN", "program": "dft", "known_error": "On metals with no moment on V to Ni or in an f shell in our tests, it told rightly whether a magnet has a net moment or is an antiferromagnet in 4 of 7, gave moments to 7 of 18 that have no magnetic order, and made weak magnets' moments several times too large. Its competing phases and elements may have used any of our builds. Put on one zero, their energies agreed within 0.13 meV per atom in nine of ten, but about one magnetic run in fifty ended in another state."}, "notes": ["The moments are spins alone, and a site's is that within a sphere whose radius is about 0.4 of its atom's shortest bond.", "A label such as Ti1 counts that element's sites, in the structure's order.", "The values with spin–orbit coupling rest on a further run, with no atom moved and the spins started along c. All the others leave it out."], "structure": {"cell": {"a": 29.14, "b": 4.541, "c": 2.834, "beta": 95.25}, "sites": [["Ti", "4i", 0.091, 0, 0.7831], ["Ti", "4i", 0.2748, 0, 0.0584], ["Ta", "4i", 0.1811, 0, 0.4591], ["Ta", "4i", 0.454, 0, 0.65], ["W", "2a", 0, 0, 0], ["W", "4i", 0.3646, 0, 0.8647]], "relaxed_in": "r²SCAN", "starting_structure": "a calculated one from the Alexandria database"}, "values": {"magnetic_order": "antiferromagnetic", "kind_of_order_is_decided_in_this_method": false, "net_moment_μB_per_formula_unit": 0.0, "site_moments_μB": {"Ti1": [0.05, -0.05], "Ti2": [0.26, -0.26]}, "with_spin_orbit": {"sizes_of_spin_moments_μB": {"Ti": {"from": 0.05, "to": 0.28}}}, "without_it_on_the_same_k_points": {"sizes_of_spin_moments_μB": {"Ti": {"from": 0.05, "to": 0.28}}}}, "ground_state": {"method": "r²SCAN", "program": "dft", "energy_above_hull_meV_per_atom": 52}, "notes_on_the_results": {"notes": ["The magnetic order is undecided, since the lowest states are too close to rank with confidence. The values are for one of them. Spins are opposed in all of the Ti2–Ti2 pairs at 2.70 Å and in none at 2.83 Å. The spins form alternating (110) layers, 2.0 to 2.5 Å apart. DFT often gives a metal weak moments that the real one lacks, so this one's may not be real.", "This is the lowest state found from 14 collinear starts. With the two compared states relaxed and with the full k-points, this state lies 1.4 meV per magnetic atom below the state without moments. The atoms that count as magnetic here are half of the Ti."]}}